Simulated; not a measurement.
{"formula": "C5H8N2O5", "space_group": "P-1", "property": "effective masses", "method": {"name": "r²SCAN+rVV10 without spin–orbit coupling or phonons, as the bare bands' conductivity masses, averaged over each edge's carriers at 300 K", "program": "The DFT code and BoltzTraP2 26.3.1"}, "notes": ["A carrier's mass is the harmonic mean over directions.", "The distance to the next band is the least at one k-point, among the states within 0.1 eV of the edge.", "Values are capped at 50 mₑ. A heavier mass is only rough, and the interpolation's noise can make it far too light.", "Coordinates of k are in the reciprocal axes of the conventional cell.", "The remaining notes are on the crystal's structure and ground state.", "In a crystal of molecules, the gap in r²SCAN+rVV10 was typically 35 to 45% narrower than by G₀W₀ in our tests."], "structure": {"cell": {"a": 6.292, "b": 7.448, "c": 7.753, "alpha": 72.41, "beta": 80.93, "gamma": 76.26}, "sites": [["C", "2i", 0.0631, 0.3199, 0.344], ["C", "2i", 0.1736, 0.6779, 0.586], ["C", "2i", 0.3042, 0.3477, 0.7957], ["C", "2i", 0.3049, 0.7985, 0.8969], ["C", "2i", 0.3233, 0.5575, 0.7366], ["H", "2i", 0.1397, 0.7804, 0.1471], ["H", "2i", 0.2046, 0.823, 0.5373], ["H", "2i", 0.2097, 0.6118, 0.4739], ["H", "2i", 0.2146, 0.5396, 1.0128], ["H", "2i", 0.2409, 0.9918, 0.0428], ["H", "2i", 0.341, 0.1526, 0.313], ["H", "2i", 0.3622, 0.1234, 0.7092], ["H", "2i", 0.4933, 0.5626, 0.6801], ["O", "2i", 0.1337, 0.4678, 0.2724], ["O", "2i", 0.1856, 0.1466, 0.3644], ["O", "2i", 0.2474, 0.2651, 0.9519], ["O", "2i", 0.3586, 0.2675, 0.6614], ["O", "2i", 0.3971, 0.9027, 0.7584], ["N", "2i", 0.2381, 0.854, 0.0496], ["N", "2i", 0.2732, 0.6272, 0.896]], "relaxed_in": "r²SCAN+rVV10", "starting_structure": "a measured one from the Crystallography Open Database"}, "values": {"electron_mass_mₑ": 11, "electron_masses_by_direction_mₑ": {"at 7° from c": 5.8, "at 14° from the normal to the bc plane": 13, "at 26° from the normal to the ac plane": 43}, "electron_density_of_states_mass_mₑ": 10, "effective_density_of_conduction_states_at_300_K_per_cm3": 8.2e+20, "conduction_bottom_at": "Γ", "distance_to_the_next_conduction_band_eV": 0.08, "hole_mass_mₑ": 6.5, "hole_masses_by_direction_mₑ": {"at 5° from [1−10]": 2.5, "at 15° from [110]": 24, "at 2° from the normal to the ab plane": "over 50"}, "hole_density_of_states_mass_mₑ": 8.4, "effective_density_of_valence_states_at_300_K_per_cm3": 6.1e+20, "valence_top_at": "zone-boundary point k = (0, 0, 0.5)", "distance_to_the_next_valence_band_eV": 0.17}, "ground_state": {"method": "r²SCAN+rVV10", "program": "dft", "energy_above_hull_meV_per_atom": 107, "magnetic_order": "none"}, "notes_on_the_results": {"notes": ["Holes, whose edge lies at the zone-boundary point k = (0, 0, 0.5): 2.48 mₑ at 5° from [1−10], 24.1 at 15° from [110] and 65 at 2° from the normal to the ab plane, with a harmonic mean of 6.52. Their density-of-states mass, with all bands and valleys, is 8.40 mₑ. At the edge's own wavevector, the next band lies 0.51 eV lower. Among the states within 0.1 eV of the edge, that vertical distance falls to about 0.17 eV.", "The remaining notes are on the crystal's structure and ground state.", "Its volume ends 6% smaller than in the measured structure from which it began. The calculation leaves out thermal and zero-point expansion."], "on_the_method": {"known_error": "We have no test on crystals of molecules or on bands as narrow as its electrons' and holes', whose masses depend strongly on the functional, and whose real carriers often hop as small polarons."}}, "run_times": {"this_property": ["r²SCAN+rVV10 single point with band energies, 6 runs (40 atoms, 36 k-points): from 6 s (bands at 1 k-point) to 26 s (bands at 320 k-points) on 16 vCPUs (AMD EPYC), summing to 95 s.", "BoltzTraP2, band interpolation and Boltzmann transport (40 atoms, 5 bands, 430 irreducible k-points): 6 s on 4 vCPUs (Intel Xeon).", "Together these used 26 vCPU-minutes."]}}